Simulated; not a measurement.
{"formula": "Na3U2PuN6", "space_group": "C2/m", "property": "orbital make-up of the electronic states", "method": {"name": "r²SCAN, with Löwdin's projections of the states", "program": "our DFT code", "known_error": "In our tests on 61 crystals, our DFT code and VASP agreed within 0.05 eV on a centre and 1 point on a share nine times in ten, but another choice of orbitals often changes a share by 10 to 60% of itself, and typically moves a centre by 0.1 eV, or by 0.3 for an early metal's d and 0.7 for a metal's p."}, "notes": ["Our DFT code projects the states on free atoms' orbitals, made orthogonal by Löwdin's method, and our own script averages over energy, so counts and shares are approximate.", "A shell's centre is the mean energy of the middle 80% of its filled states, over all its element's atoms, and its marks are the means around their 10% and 90% points. Its count includes its share of the bonds, so a formally empty shell has one too.", "What a shell has below the lowest energy that is counted, as in the 2s bands of N, O and F, is left out, so its count can be short.", "Energies are from the valence-band top, and states are counted down to −12 eV. A shell may have gaps between its marks, so its centre is a mean and needn't be a level. Weight in a distant band can pull a mark far out, and the centre too.", "In reality the 5f states of U and Pu are much changed by spin–orbit coupling and by correlation, which are left out, so their figures are only a rough guide.", "The shares of the highest filled and the lowest empty state are means over any states that are degenerate with them. Those within 0.3 eV can differ, since a flatter band nearby can outweigh that state.", "The rest of the states lies in shells that aren't named, such as most elements' outer s, or in no orbital, as between the atoms. Most metals' empty p shells aren't projected on, so their neighbours' counts and shares take in part of that weight.", "The d shells of U and Pu are wide enough to take in part of the neighbours' states, so their weight in the filled states can be too high.", "The remaining notes are on the crystal's structure and ground state.", "A partly filled 5f shell has several states in r²SCAN, and a calculation can end in one that is up to 0.1 eV per atom above the lowest, with another gap and another ranking of the magnetic orders. In our tests against measurement, r²SCAN bound U₂N₃ too strongly, by 0.12 to 0.15 eV per atom, though it had UN's formation energy right.", "The ground state's moments on uranium and plutonium are the spins alone, without the orbital moments that spin–orbit coupling brings. The real moments on uranium and plutonium, and their order, may be quite different, or they may vanish.", "r²SCAN puts the filled 5f levels of uranium and plutonium too high and the empty ones too low, so the real gap may be much wider than r²SCAN's.", "r²SCAN can choose the wrong magnetic order, or give one to a crystal that really has none."], "caution": "The crystal's structure or ground state is in some doubt; see the notes after the results.", "values": {"filled_shells": {"U 6d": {"electrons_per_atom": 1.9, "centre_eV": -3.76, "lower_mark_eV": -4.8, "upper_mark_eV": -2.2}, "U 5f": {"electrons_per_atom": 2.6, "centre_eV": -2.07, "lower_mark_eV": -3.6, "upper_mark_eV": -0.1}, "Pu 6d": {"electrons_per_atom": 1.7, "centre_eV": -3.34, "lower_mark_eV": -4.7, "upper_mark_eV": -2.0}, "Pu 5f": {"electrons_per_atom": 4.9, "centre_eV": -1.61, "lower_mark_eV": -3.1, "upper_mark_eV": -0.7}, "N 2p": {"electrons_per_atom": 3.8, "centre_eV": -2.99, "lower_mark_eV": -4.4, "upper_mark_eV": -1.7}}, "shares_within_0.3_eV_of_the_valence_band_top_percent": {"U 5f": 92, "Pu 5f": 3, "N 2p": 3, "the rest": 1}, "shares_within_0.3_eV_of_the_conduction_band_bottom_percent": {"U 5f": 52, "Pu 5f": 41, "N 2p": 3, "U 6d": 1, "Pu 6d": 1, "the rest": 2}, "shares_of_the_highest_filled_state_percent": {"U 5f": 92, "Pu 5f": 3, "N 2p": 3, "the rest": 1}, "shares_of_the_lowest_empty_state_percent": {"U 5f": 72, "Pu 5f": 22, "N 2p": 2, "U 6d": 1, "Pu 6d": 1, "the rest": 2}, "other_spins_edge_below_the_valence_band_top_eV": 1.2, "other_spins_edge_above_the_conduction_band_bottom_eV": 0.16, "top_and_bottom_have_opposite_spins": false}, "structure": {"cell": {"a": 15.107, "b": 3.516, "c": 6.918, "beta": 102.25}, "sites": [["Na", "2a", 0, 0, 0], ["Na", "4i", 0.3321, 0, 0.6653], ["U", "4i", 0.3335, 0, 0.1687], ["Pu", "2c", 0, 0, 0.5], ["N", "4i", 0.1579, 0, 0.6285], ["N", "4i", 0.183, 0, 0.0459], ["N", "4i", 0.4792, 0, 0.2738]], "relaxed_in": "r²SCAN", "starting_structure": "a calculated one from the Alexandria database"}, "ground_state": {"method": "r²SCAN", "program": "our DFT code", "energy_above_hull_meV_per_atom": 0, "magnetic_order": "ferromagnetic"}, "notes_on_the_results": {"notes": ["The remaining notes are on the crystal's structure and ground state.", "A distortion to a lower symmetry shifts atoms by up to 0.05 Å, which is averaged out in the structure that is given."]}, "run_times": {"this_property": ["Our DFT code, r²SCAN single point with density of states (48 atoms, 60 k-points, 256-point k-mesh for the density of states, spin-polarised): 24 min on 16 vCPUs (Intel Xeon)."]}}